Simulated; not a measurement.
{"formula": "CaAgF6", "space_group": "P-1", "property": "magnetocrystalline anisotropy and orbital moments", "method": {"name": "r²SCAN with spin–orbit coupling, by second variation with a local stand-in for r²SCAN's exchange–correlation kernel in the spins' response", "program": "dft", "known_error": "Our tests hardly cover such a crystal, and so don't give its error."}, "notes": ["These values belong to the calculated collinear order, which may well not be the real one, and another order would have others.", "Orbital moments are means over a site's atoms, within atomic spheres, in second variation, and positive where parallel to the atom's spin.", "With 4d and 5d ions we have set three insulators against measurements, whose sizes are uncertain by a factor of two or three. For SrRu₂O₆ and NaOsO₃ r²SCAN gave the measured easy axis, but a smaller size, by up to about five times, or fifteen with canting left out. For (NH₄)₂ReF₆, with rubidium standing in for its ammonium, it gave about twice the size that a powder's susceptibility suggests, and the other sign.", "The finest k-mesh has 672 points, with 127 empty bands and a smearing of 0.05 eV.", "The anisotropy is for 0 K, and includes the dipolar energy. We haven't tested the orbital moments against measurements.", "An element's sites are numbered as they come in the structure.", "The remaining notes are on the crystal's structure and ground state.", "r²SCAN can choose the wrong magnetic order, or give one to a crystal that really has none."], "caution": "Some of these results are doubtful; see the notes after them.", "values": {"anisotropy_constant_MJ_per_m3": 0.18, "anisotropy_energy_meV_per_magnetic_atom": 0.13, "easy_axis": "[0.24 −0.87 1]", "hard_axis": "[1 0.50 −0.10]", "direction_is_clear_of_the_known_error": null, "orbital_moments_μB": {"spins along [0.24 −0.87 1]": {"Ag": 0.005, "F1": 0.0, "F3": 0.001}, "spins along [1 −0.67 −0.74]": {"Ag": 0.057, "F1": -0.002, "F3": -0.002}}}, "structure": {"cell": {"a": 4.275, "b": 5.257, "c": 5.612, "alpha": 73.69, "beta": 66.84, "gamma": 78.31}, "sites": [["Ag", "1a", 0, 0, 0], ["Ca", "1h", 0.5, 0.5, 0.5], ["F", "2i", 0.0388, 0.7074, 0.3412], ["F", "2i", 0.3391, 0.8194, 0.7379], ["F", "2i", 0.3134, 0.2411, 0.9462]], "relaxed_in": "r²SCAN", "starting_structure": "a calculated one from the Alexandria database"}, "ground_state": {"method": "r²SCAN", "program": "dft", "energy_above_hull_meV_per_atom": 37, "magnetic_order": "antiferromagnetic"}, "notes_on_the_results": {"notes": ["In the calculated order, spins are opposed in all of the Ag–Ag pairs at 4.28 Å and in all at 5.26 Å. The real crystal's pattern can be another.", "These values may be far off, even in sign, since it is an insulator whose Ag has 4 of one spin's d orbitals, and 3 of the other's, over 80% full.", "Spin–orbit coupling is added to the collinear state by second variation. In r²SCAN the spin moments within atomic spheres are Ag ±0.35, F1 ±0.20, F2 ±0.04 μB. Without spin–orbit coupling, and on a rough k-mesh, the gap is about 0.9 eV.", "The easiest direction comes out as [0.24 −0.87 1]. Spins along [1 −0.67 −0.74] cost 0.125 meV per magnetic atom more, and along [1 0.50 −0.10], the hardest, 0.268. The barrier between the first two is K = 0.182 MJ/m³. In our tests on insulators semilocal functionals have missed by as much as this K, so which direction is easiest is in some doubt.", "In meV per magnetic atom, the energy along [1 −0.67 −0.74] less that along [0.24 −0.87 1] is made of +0.124 from spin–orbit coupling in second variation and +0.002 from the dipolar fields of every atom's moment, an anion's too (without a sample's shape). Half the change in each element's spin–orbit energy is Ag +0.141, Ca +0.000, F −0.006. That splits what two elements cause together equally between them, and would add up to the first part if second order were exact.", "The remaining notes are on the crystal's structure and ground state.", "Without a U, the gap in r²SCAN of a compound with moments on an open d shell can be several times too narrow."]}, "run_times": {"this_property": ["r²SCAN single point with force-theorem magnetic anisotropy, 2 runs (16 atoms, 84 k-points, spin-polarised): 62 s and 2.5 min (672-point k-mesh for the non-self-consistent bands) on 16 vCPUs (AMD EPYC).", "pymatgen, Ewald sums of magnetic dipoles: 1 s on 4 vCPUs (AMD EPYC).", "Together these used 57 vCPU-minutes."]}}